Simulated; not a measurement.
{"formula": "Ag2BeSnSe4", "space_group": "I-4", "property": "surface energy and band edges", "of": {"face": "(1 1 2)", "terminations": ["Se, with 3 Se at 0.36 Å beneath it as cut", "Ag2BeSn, with 3 Se at 0.74 Å beneath it as cut"]}, "method": {"name": "r²SCAN+rVV10 on a slab", "program": "dft"}, "notes": ["The cut breaks 3.5 Ag–Se (2.63 to 2.65 Å), 1.7 Be–Se (2.23 Å) and 1.7 Sn–Se (2.56 Å) bonds per nm², for the two new faces together.", "The slab's two sides differ, so its energy and stress are their means, and any pair of numbers is in the order of the terminations.", "The slab is bare and stoichiometric. A learned potential (PET-OMat) chose its cut.", "The values leave out spin–orbit coupling.", "The remaining notes are on the crystal's structure and ground state.", "r²SCAN+rVV10 puts Cu's and Ag's filled d levels too high, so such a compound's gap is typically 0.6 to 1.1 eV too narrow, and can close."], "caution": "Some of these results are doubtful; see the notes after them.", "structure": {"cell": {"a": 5.965, "c": 10.844}, "sites": [["Ag", "2a", 0, 0, 0], ["Ag", "2c", 0, 0.5, 0.25], ["Be", "2b", 0, 0, 0.5], ["Sn", "2d", 0, 0.5, 0.75], ["Se", "8g", 0.2159, 0.227, 0.6127]], "relaxed_in": "r²SCAN+rVV10", "starting_structure": "a calculated one from the Alexandria database", "slab": {"atoms": 48, "thickness_A": 20.0, "surface_cell": {"a": 6.87, "b": 8.44, "gamma": 90.0}}}, "values": {"mean_surface_energy_J_per_m2": null, "ionisation_energy_eV": null, "electron_affinity_eV": null}, "ground_state": {"method": "r²SCAN+rVV10", "program": "dft", "energy_above_hull_meV_per_atom": 15, "magnetic_order": "none"}, "notes_on_the_results": {"notes": ["As cut, the slab has an electric field inside, from a polar cut or from charge that passes between its sides, and it wasn't relaxed. Another termination of this face needn't have one. Such a field tilts a slab's levels, and makes its energy depend on its thickness. So its figures are unreliable, and none is given as a value."], "on_the_method": {"known_error": "None applies, since it gives no value."}}, "run_times": {"this_property": ["The learned potential PET-OMat, first guess at the structure, which DFT may not use (8 atoms): 9 s on 4 vCPUs (AMD EPYC).", "The learned potential PET-OMat, screening and relaxations of candidate slabs, 5 runs (at most 128 atoms): from 67 s (1 face) to 9.0 min (14 faces) on 16 vCPUs, summing to 14 min.", "r²SCAN+rVV10 single point, 45 runs: from 13 s (16 atoms, 85 k-points) to 32 min (144 atoms, 20 k-points, cell with vacuum) on 16 vCPUs, summing to 2.9 h.", "r²SCAN+rVV10 single point, 4 runs (8 atoms): from 38 s (200 k-points) to 51 s (175 k-points) on 4 vCPUs (Intel Xeon), summing to 2.9 min.", "r²SCAN+rVV10 relaxation in a fixed cell, 7 runs (cell with vacuum): from 58 s (24 atoms, 36 k-points, 4 steps) to 4.6 min (72 atoms, 8 k-points, 8 steps) on 16 vCPUs (Intel Xeon), summing to 18 min.", "HSE06 single point with band energies (8 atoms, 75 k-points, bands at 2 k-points): 45 s on 16 vCPUs (Intel Xeon).", "r²SCAN+rVV10 single point with band energies, 2 runs (8 atoms, bands at 1 k-point): 13 s (75 k-points) and 14 s (5×5×5 k-mesh) on 4 vCPUs (Intel Xeon).", "r²SCAN+rVV10 single point with band energies, 2 runs (bands at 22 k-points, cell with vacuum): 2.6 min (48 atoms, 15 k-points) and 6.0 min (72 atoms, 10 k-points) on 16 vCPUs (Intel Xeon).", "HSE06 single point, 3 runs (cell with vacuum): from 1.8 min (24 atoms, 9 k-points) to 3.1 min (48 atoms, 3 k-points) on 16 vCPUs (Intel Xeon), summing to 7.7 min.", "Together these used 59 vCPU-hours.", "These runs were for 10 cuts of its faces together."]}}